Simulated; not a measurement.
{"formula": "Mn5(SO3)2(SO4)(OH)4·2H2O", "space_group": "P2_1/m", "property": "Bader charges", "method": {"name": "r²SCAN+U (U = 1.7 eV on Mn), with Bader's analysis of the density", "program": "our DFT code", "known_error": "In our tests on over 100 crystals, our DFT code's and VASP's mean charges of an element differed by 0.01 e in the median, and by about 0.3 e at most, in perchlorates, where our DFT code's match a calculation with all the electrons."}, "notes": ["Sites are numbered by element in the order of the structure's list, and are given only where an element's atoms differ by 0.05 e or more.", "A Bader charge is not an oxidation state: in a salt it's usually smaller, and in an alloy it also counts how the atoms share the space.", "Our own script averages the atoms' charges, and gives any maximum of the density on a bond between two like atoms of a non-metal or metalloid to those atoms.", "The remaining notes are on the crystal's structure and ground state.", "In our tests on oxides of divalent Mn or Ni, the gap in r²SCAN with a U was mostly too narrow, by up to 1.8 eV.", "r²SCAN+U can choose the wrong magnetic order, or give one to a crystal that really has none."], "caution": "The crystal's structure or ground state is in some doubt; see the notes after the results.", "structure": {"cell": {"a": 7.584, "b": 8.572, "c": 10.863, "beta": 101.24}, "sites": [["Mn", "2e", 0.0541, 0.25, 0.1098], ["Mn", "4f", 0.0558, 0.0496, 0.36], ["Mn", "4f", 0.3092, 0.0511, 0.8943], ["H", "2e", 0.3134, 0.25, 0.3389], ["H", "2e", 0.3785, 0.25, 0.0797], ["H", "4f", 0.0306, 0.5624, 0.1321], ["H", "4f", 0.4107, 0.5153, 0.3354], ["H", "4f", 0.374, 0.6209, 0.4472], ["S", "2e", 0.2362, 0.25, 0.6129], ["S", "2e", 0.648, 0.25, 0.3107], ["S", "2e", 0.669, 0.25, 0.8851], ["O", "2e", 0.1857, 0.25, 0.3049], ["O", "2e", 0.2519, 0.25, 0.7559], ["O", "2e", 0.2702, 0.25, 0.0156], ["O", "2e", 0.5706, 0.25, 0.4258], ["O", "2e", 0.8477, 0.25, 0.3424], ["O", "2e", 0.8734, 0.25, 0.9306], ["O", "4f", 0.0375, 0.5232, 0.841], ["O", "4f", 0.1156, 0.108, 0.5672], ["O", "4f", 0.3178, 0.5571, 0.3757], ["O", "4f", 0.3983, 0.6079, 0.0495], ["O", "4f", 0.4155, 0.6078, 0.7622]], "relaxed_in": "r²SCAN+U (U = 1.7 eV on Mn)", "starting_structure": "a measured one from the Crystallography Open Database"}, "values": {"mean_charges_e": {"Mn": 1.59, "H": 0.62, "S": 3.1, "O": -1.39}, "charges_of_unlike_sites_e": {"H1": 0.6, "H2": 0.59, "H3": 0.6, "H4": 0.62, "H5": 0.65, "S1": 2.61, "S2": 4.07, "S3": 2.62, "O1": -1.35, "O2": -1.42, "O3": -1.33, "O4": -1.43, "O5": -1.45, "O6": -1.4, "O7": -1.36, "O8": -1.41, "O9": -1.27, "O10": -1.41, "O11": -1.44}, "mean_basin_volumes_Å3": {"Mn": 10.8, "H": 2.0, "S": 9.4, "O": 15.5}}, "ground_state": {"method": "r²SCAN+U", "program": "our DFT code", "energy_above_hull_meV_per_atom": 31, "magnetic_order": "ferrimagnetic", "kind_of_order_is_decided_in_this_method": false}, "notes_on_the_results": {"notes": ["The remaining notes are on the crystal's structure and ground state.", "The magnetic order is undecided, since the lowest states are too close to rank with confidence."]}, "run_times": {"this_property": ["Our DFT code, r²SCAN+U single point with Bader charges (64 atoms, 72 k-points, spin-polarised): 3.0 min on 16 vCPUs (AMD EPYC)."]}}